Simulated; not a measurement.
{"formula": "BiP2O7", "space_group": "P2_1", "property": "Bader charges", "method": {"name": "r²SCAN, with Bader's analysis of the density", "program": "our DFT code", "known_error": "In our tests on over 100 crystals, our DFT code's and VASP's mean charges of an element differed by 0.01 e in the median, and by about 0.3 e at most, in perchlorates, where our DFT code's match a calculation with all the electrons."}, "notes": ["Sites are numbered by element in the order of the structure's list, and are given only where an element's atoms differ by 0.05 e or more.", "A Bader charge is not an oxidation state: in a salt it's usually smaller, and in an alloy it also counts how the atoms share the space.", "Our own script averages the atoms' charges, and gives any maximum of the density on a bond between two like atoms of a non-metal or metalloid to those atoms.", "Electrons between the atoms, as in an electride, count as an atom's unless the density has a maximum there.", "The values leave out spin–orbit coupling."], "caution": "The crystal's structure or ground state is in some doubt; see the notes after the results.", "structure": {"cell": {"a": 5.111, "b": 8.579, "c": 7.375, "beta": 110.13}, "sites": [["Bi", "2a", 0.2164, 0, 0.225], ["P", "2a", 0.2012, 0.7319, 0.5982], ["P", "2a", 0.4072, 0.3166, 0.017], ["O", "2a", 0.059, 0.2004, 0.3502], ["O", "2a", 0.1103, 0.8298, 0.4159], ["O", "2a", 0.2167, 0.4579, -0.0276], ["O", "2a", 0.2586, 0.1605, -0.0017], ["O", "2a", 0.3576, 0.584, 0.5855], ["O", "2a", 0.3998, 0.8098, 0.1014], ["O", "2a", 0.4058, 0.8422, 0.7611]], "relaxed_in": "r²SCAN", "starting_structure": "a calculated one from the Materials Project"}, "values": {"mean_charges_e": {"Bi": 2.4, "P": 3.87, "O": -1.45}, "charges_of_unlike_sites_e": {"O1": -1.41, "O2": -1.42, "O3": -1.44, "O4": -1.43, "O5": -1.45, "O6": -1.4, "O7": -1.6}, "mean_basin_volumes_Å3": {"Bi": 15.6, "P": 2.9, "O": 17.1}}, "ground_state": {"method": "r²SCAN", "program": "our DFT code", "energy_above_hull_meV_per_atom": 109, "magnetic_order": "none"}, "notes_on_the_results": {"notes": ["The basins leave out 7% of the cell, where the density is under 0.001 electrons per bohr³.", "The remaining notes are on the crystal's structure and ground state.", "By the formula's charges, its Bi has a partly filled s shell, so in the real crystal those ions may split into two valences and open a gap. In our tests BaBiO₃, SrBiO₃ and BiO₂ were metals with one Bi site, but had gaps in lower forms with two."]}, "run_times": {"this_property": ["Our DFT code, r²SCAN single point with Bader charges (20 atoms, 280 k-points): 28 s on 16 vCPUs (AMD EPYC)."]}}